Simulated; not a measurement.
{"property": "binding of a point defect to a dislocation", "host": "BAs", "host_structure": "zinc-blende", "dislocation": "90° Shockley partial", "burgers_vector": "1/6⟨112⟩, 1.95 Å long", "line": "⟨110⟩", "glide_plane": "{111}", "core": "B core", "form": "glide set, with the double-period reconstruction", "defect": "Fe in place of B", "series": ["Substitutes for B, and its vacancy, at the 90° Shockley partial (B core; double period) in BAs, by defect", "Fe in place of B at the dislocations of BAs, by dislocation"], "definition": "The defect's energy in the perfect crystal less that at its best place found at the core, each over the same cell without it, so that a positive value means attraction. The defect is defined by the atoms added and removed, and may take any shape. The main value has the Fermi level at the middle of each method's own gap, and on each side the charge that HSE06 makes stable there, among those found. The cores' own bands keep their filling.", "cell": "A periodic cell of 576 atoms, 13.5 Å long along the line, has two straight dislocations of opposite sign, joined by a ribbon of intrinsic stacking fault. Each lies 17 Å from the nearest other, and the cell was strained to cancel its mean stress, except along the line. The two cores are chemically unlike, and can carry opposite charges, which shifts each one's electrostatic potential. One dislocation takes the defect.", "method": "Plane-wave PAW DFT in our DFT code, at 0 K, with no vibrations or spin–orbit coupling. Every run has a cutoff of 330 eV (the middle of its fade, and below the program's default for many elements), with our DFT code's larger frozen core for As, and Gaussian smearing of 0.01 eV. r²SCAN relaxed the structures, at its own lattice. The values in HSE06 and a dielectric-dependent r²SCAN hybrid (10.7% exact exchange, which is 1/ε∞ in r²SCAN) are single points on those. Each supercell's energy follows our DFT code's search for lower electronic states, magnetic ones included. The reference is a perfect supercell of 576 atoms with the same length along the line. Forces are under 0.02 eV/Å, at the k-point (¼, ¼, ¼). Charged cells have Kumagai and Oba's correction, with r²SCAN's static permittivity (a mean of 9.4), and the two cells are aligned by the potential at the atoms farthest from the cores. A charge counts only where our own test finds its carriers bound to the defect, and not spread through the cell or along a core. A carrier that only a hybrid's own relaxation would trap is missed.", "search": "At the core the learned potential PET-OMat made 66 relaxations, from unlike sites and from random leaps. At each charge of the main search another learned potential relaxed 46 starts. DFT relaxed 14 structures: the lowest of those and some sites picked for their strain or bonding, and at other charges its own lowest and some with a bond opened, and some from forms that were found for like defects or in other cells. The perfect crystal was searched likewise, with 10 in DFT, some from forms that were found in another supercell. At the charge 0 in the perfect crystal, HSE06 was also run on a structure of higher spin (4 As at 2.29 Å), which in r²SCAN has 5 μB and lies 0.10 eV above the best. Each hybrid that ran at that charge takes the lower of the two, which in HSE06 is that structure.", "known_errors": "This kind of calculation missed its small check against measurements. In Si, r²SCAN binds neutral O 44% and neutral B 90% more strongly than measured, and neutral Au 53% more weakly, though measurements average over sites. A weaker check of sites, mostly against images of nitride alloys, passed with 9 of 10: in eight cases in GaN, AlN and diamond (four from one experiment) r²SCAN puts the solute on the observed side of the core, as its size alone would, and in GaN it picks the dislocation that gathers more Al, but not the one that gathers more Mg. Binding energies in other hosts, and the charge levels, are unchecked. In 15 repeats, a cell with 1.8 times the atoms changed r²SCAN's binding by 0.025 eV (3%) on average, and by up to 0.08 eV (20%) for a charged dopant in GaAs. In 5, a longer line changed it by 0.016 eV (1%) on average. In 29 random cases, two searches from different seeds, one twice as wide and neither with exchanges of atoms, gave main values within 0.05 eV in 25. For a vacancy and an interstitial in SiC they differed by 0.6 and 0.7 eV (19 and 66%). In 6 cases the energy at some charge differed by over 0.1 eV, so the other charges and the levels are less sure. On 67 bindings in 14 semiconductors, r²SCAN in VASP differed by 0.024 eV (2%) on average, and at most by 0.18 eV (43%), for Cu in InP. That leaves out five in which VASP ended in another spin state, and those in which it gave no value. In 58 tests of r²SCAN, PBEsol and RPBE on small cells, these settings gave forces within 0.5% of those at 600 eV with the default cores.", "doubts": ["Some of these results are doubtful; see the notes after them."], "charge": {"at_the_core": 0, "in_the_perfect_crystal": -1}, "binding_energy_eV": {"r²SCAN": 1.36, "HSE06": 1.27, "dielectric-dependent r²SCAN hybrid": 1.28}, "by_charge": {"+1": {"r²SCAN at the core": "1 B + 4 As at 2.00–2.67 Å, 2.0 μB", "r²SCAN in the perfect crystal": "4 As at 2.21 Å, 0.0 μB", "binding_eV": {"r²SCAN": 1.59}}, "0": {"r²SCAN at the core": "4 As + 1 B at 2.26–2.80 Å, 3.0 μB", "r²SCAN in the perfect crystal": "4 As at 2.20–2.22 Å, 1.0 μB", "binding_eV": {"r²SCAN": 1.49, "HSE06": 1.61}}, "−1": {"r²SCAN at the core": "changes the other dislocation's bonds, probably by passing carriers to it", "r²SCAN in the perfect crystal": "4 As at 2.26 Å, 4.0 μB"}, "−2": {"r²SCAN at the core": "not calculated", "r²SCAN in the perfect crystal": "4 As at 2.22–2.23 Å, 3.0 μB"}}, "charge_levels": {"about": "Transitions between the charges that count, in eV above the perfect crystal's valence edge, so with no shallow, hydrogen-like ones. HSE06 has only the charges that r²SCAN makes stable, or nearly so, in or near its gap, at the core or in the crystal. The core's are given only within the window in which the clean core stays neutral, as judged by the clean array's bands and by opening a bond to trap two carriers.", "r²SCAN": {"crystal's_gap": 1.4, "in_the_perfect_crystal": {"+1/0": 0.23, "0/−1": 0.57, "−1/−2": 1.37}, "window": [0.11, 0.54], "at_the_core": {"+1/0": 0.33}, "binding_eV_with_the_Fermi_level_at_the_window's_ends": [1.59, 1.49]}, "HSE06": {"crystal's_gap": 1.84, "in_the_perfect_crystal": {"0/−1": 0.58}, "window": [0.13, 0.98], "at_the_core": {"+1/0": 0.44}, "binding_eV_with_the_Fermi_level_at_the_window's_ends": [1.93, 1.21]}}, "by_place": {"about": "r²SCAN's binding at each unlike place that it relaxed, with the charge 0 there and in the perfect crystal. It leaves out 4 where the defect didn't hold that charge or the other dislocation changed, which may be lower.", "columns": ["x from the core's middle (Å)", "y", "the clean site's volume (% over the crystal's)", "nearest atoms", "binding (eV)"], "rows": [[0.0, -2.5, 7.9, "4 As + 1 B at 2.26–2.80 Å, with 3 μB, for 1 in the crystal", 1.49], [7.9, -8.4, 0.3, "4 As at 2.29 Å, with 5 μB, for 1 in the crystal", "between the dislocations"]]}, "structures_in_r²SCAN": {"about": "Of the main states. Atoms are given in Å from the guest, with z along the line, and at the core y normal to {111}. The crystal's nearest neighbours are 2.07 Å apart. A Löwdin charge depends on its basis, and suits only a comparison of the two places.", "clean_core": {"period_ang": 6.77, "in_6.77_ang_of_line": {"rings_of_3_4_5_or_7_atoms": {"5": 4, "7": 8}, "atoms_without_their_four_usual_neighbours": {"B bonded to 3 As and 1 B": 4}}, "shortest_and_longest_bonds_ang": {"B–As": [2.0, 2.22], "B–B": [1.79, 1.79]}, "least_and_greatest_bond_angle_deg": [91, 134]}, "at_the_core": {"ang_from_the_core's_middle": 2.5, "side": "away from the extra half-plane (stretched)", "clean_site's_Voronoi_volume_percent_over_the_crystal's": 7.9, "clean_site's_neighbours": {"As": 4}, "electron's_potential_energy_at_the_clean_site_over_the_far_atoms'_eV": 0.03, "nearest_atoms": "4 As + 1 B at 2.26–2.80 Å", "ang_off_its_site": 0.29, "host_atoms_that_moved_over_0.3_bonds": 0, "Lowdin_charge_e": 0.79, "moment_added_to_the_cell_muB": 3.0, "guest's_Hirshfeld_moment_muB": 2.64, "atoms": ["Fe 0.00 0.00 0.00", "As -0.80 2.05 -0.52", "As 1.18 -1.02 1.71", "As 1.15 -0.89 -1.83", "As -2.19 -0.86 -0.01", "B 0.64 2.58 0.89", "B 0.16 -0.21 3.29", "B 2.31 2.63 0.22", "B 0.15 -0.17 -3.52", "As 0.56 1.85 2.98", "B -3.15 -0.22 1.71", "B -2.00 -2.99 -0.02", "B 3.15 -0.25 -1.73", "B 3.18 -0.28 1.69", "B 1.03 -3.00 -1.74", "B -3.18 -0.22 -1.72", "B 1.05 -3.08 1.67"]}, "in_the_perfect_crystal": {"nearest_atoms": "4 As at 2.26 Å", "ang_off_its_site": 0.01, "host_atoms_that_moved_over_0.3_bonds": 0, "Lowdin_charge_e": 0.81, "moment_added_to_the_cell_muB": 4.0, "guest's_Hirshfeld_moment_muB": 3.03, "charge_correction_eV": 0.09, "atoms": ["Fe 0.00 0.00 0.00", "As 1.08 -0.75 1.84", "As 1.07 -0.77 -1.84", "As 0.01 2.26 0.01", "As -2.13 -0.76 -0.01", "B -2.97 -0.01 1.70", "B -0.98 2.81 -1.70", "B 0.02 -0.01 3.43", "B 0.02 -0.02 -3.43", "B 2.97 -0.01 -1.72", "B 1.00 -2.80 1.72", "B -0.98 2.82 1.71", "B -2.99 -0.02 -1.71", "B 1.98 2.82 0.01", "B -2.00 -2.81 -0.01", "B 2.98 -0.01 1.74", "B 1.00 -2.81 -1.74"]}}, "notes_on_the_results": {"doubts": ["In r²SCAN the clean cell would itself take up charge at that Fermi level, so the neutral line isn't the true reference there."]}, "run_times": ["r²SCAN relaxation of the host alone in the dipole's cell, with a search for lower electronic states, in our DFT code (576 atoms): 20 s on one H100.", "a search of a defect's sites and shapes, with the learned potential PET-OMat, 2 runs (576 atoms): 139 to 236 s each on 16 vCPUs (AMD EPYC, Intel Xeon).", "r²SCAN relaxation of the defect in the dipole's cell, with a search for lower electronic states, in our DFT code, 14 runs (576 atoms): 47 to 120 s each on one H100.", "relaxations with a learned potential, and not DFT, 7 runs (576 atoms): 3 to 10 s each on one shared H100.", "HSE06 single point of the defect in the dipole's cell, with a search for lower electronic states, in our DFT code, 2 runs (576 atoms): 121 to 139 s each on one H100.", "HSE06 single point of the host alone in the dipole's cell, with a search for lower electronic states, in our DFT code (576 atoms): 34 s on one H100.", "r²SCAN relaxation of carriers that the clean core traps, in the dipole's cell, with a search for lower electronic states, in our DFT code, 2 runs (576 atoms): 23 to 40 s each on one H100.", "dielectric-dependent r²SCAN hybrid single point of the defect in the dipole's cell, with a search for lower electronic states, in our DFT code (576 atoms): 118 s on one H100.", "dielectric-dependent r²SCAN hybrid single point of the host alone in the dipole's cell, with a search for lower electronic states, in our DFT code (576 atoms): 42 s on one H100.", "r²SCAN relaxation of the host alone in the perfect supercell, with a search for lower electronic states, in our DFT code (576 atoms): 20 s on one H100.", "r²SCAN relaxation of the defect in the perfect supercell, with a search for lower electronic states, in our DFT code, 10 runs (576 atoms): 37 to 173 s each on one H100.", "HSE06 single point of the defect in the perfect supercell, with a search for lower electronic states, in our DFT code, 5 runs (576 atoms): 73 to 564 s each on one H100.", "HSE06 single point of the host alone in the perfect supercell, with a search for lower electronic states, in our DFT code (576 atoms): 38 s on one H100.", "dielectric-dependent r²SCAN hybrid single point of the defect in the perfect supercell, with a search for lower electronic states, in our DFT code (576 atoms): 256 s on one H100.", "dielectric-dependent r²SCAN hybrid single point of the host alone in the perfect supercell, with a search for lower electronic states, in our DFT code (576 atoms): 47 s on one H100."]}